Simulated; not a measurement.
{"fragment": "Al(N(CH3)2)2", "formula": "AlC4H12N2", "covered_by": "O*, 20 in the cell, or 13.7 a nm²", "face": "θ-CuAl₂(001)", "about": "Part of a network of reactions for the thermal atomic layer deposition of CuAl2 on itself. The slab was cut from the crystal at rev-vdW-DF2's lattice (a = 6.044, c = 4.870 Å), and is 7.1 Å thick, with its lowest 55% of atoms held and Al outermost. In rev-vdW-DF2 it had the lowest surface energy of 29 endings of 9 low-index faces that aren't polar, each in its smallest cell, at chemical potentials midway between those of the film's equilibria with its two neighbouring solids. In rev-vdW-DF2's tests of this slab with Cl, CO and an adatom, a finer k-mesh than the energies' moved an energy of adsorption by up to 0.07 eV (5.8%), a wider cell (where the site was the same) by 0.02 eV (1.8%), and more held layers by 0.10 eV (8.0%), where the percentages are of those energies' mean size. The film is taken to be this form of the crystal, though it may grow in another, or be amorphous.", "method": "Plane-wave PAW DFT in our DFT code. rev-vdW-DF2 made the structures and vibrations, from starts that learned potentials proposed, and r²SCAN+rVV10, optB88-vdW and RPBE are single points on those structures. optB88-vdW is close kin to rev-vdW-DF2, so their agreement shows little. RPBE has no dispersion, so it binds large fragments too weakly, to the slab and to each other. A star marks what is adsorbed. Energies are electronic, with no zero-point energy unless they say so. PET-MAD ran with D3 dispersion. The slab is Al64Cu24, with its lowest 48 atoms held, in a cell of 1.46 nm² by 25 Å, with a dipole correction. Its k-mesh is 3×3 for structures and 3×3 for energies, which are extrapolated from a Gaussian smearing of 0.2 eV. Each energy had a search for lower electronic states. rev-vdW-DF2's also tested for a magnet, and the other methods have spin only where it found one. In a bond or a structure the slab's atoms are marked (s) and the layer's (l), and z is from the slab's highest atom under the layer alone. Atoms count as bonded within 1.22 times the sum of their covalent radii plus 0.1 Å, and hollows of different stacking aren't told apart. Wavenumbers are with the slab held still, so by the reduced mass the stretch of a bond to one of its atoms is too low, by up to about half where that atom is much the lighter. The layer is held still too, so the stretch of a heavy atom's bond to one of its light atoms can be several times too low. The layer's copies are spectators, and whatever the equation names is added to them. Every structure has that same count, which stay whole on the slab but are arranged anew, and its energy is taken against the layer alone, as its own search arranged it, which needn't be the lowest way. What is added can squeeze the spectators into the rest of a small cell, which can cost more than on a wide face at this coverage. Only a metal atom that is added, bare or in a complex, may bond to spectators, and not if one of its ligands is their like. Any other bond to one counts as another species, and so as another step. Whether such a layer would form, or last at a process's temperature, isn't tested here.", "the_layer_alone_in_rev-vdW-DF2": {"copies_by_their_bonds": {"O to 3 Al": 12, "O to 2 Al and 1 Cu": 6, "O to 2 Al": 2}, "copies_under_a_slab_atom": 3, "it_rebuilds_the_face": "It moves atoms of the slab by up to about 1.8 Å."}, "known_errors": ["Against 9 binding energies of H, O and small molecules on Ru, Rh and Ir, derived from measurements, the mean absolute error was 0.33 eV (29% of the mean size) in rev-vdW-DF2, 0.49 (43%) in r²SCAN+rVV10, 0.33 (29%) in optB88-vdW and 0.29 (25%) in RPBE. In rev-vdW-DF2, all of them were too strong. RPBE's error is mostly that of NH₃ and two alkanes, which it binds too weakly or not at all. In rev-vdW-DF2, 7 differences between them of over 0.2 eV (0.61 on average) were 25% off, and 100% had the right sign. So rev-vdW-DF2 missed our pass mark (0.2 eV and 25%, with differences under 50% off and 85% right in sign). Trends between faces are barely tested. No measured case had a halogen, a precursor or a large ligand, or was on Mo or a compound.", "In all 26 whole reactions that were checked against tabulated enthalpies (of metal halides, carbonyls and RuO₄), all four methods put the way from the gaseous precursor to the film too far uphill, by a mean 1.6 to 1.9 eV a molecule (47% to 57% of the mean size). Their spread doesn't show this error, and how it's shared among the steps is unknown.", "That check is of clean faces. Among spectators only two values were checked, water's binding among O on Ru and CO's barrier to burning among O on Rh (with 0.44 of a layer, against the measured 0.5), and the mean absolute error was 0.18 eV (20% of the mean size) in rev-vdW-DF2, 0.33 (37%) in r²SCAN+rVV10, 0.18 (21%) in optB88-vdW and 0.27 (30%) in RPBE. These are too few for a pass.", "A lower arrangement may exist. A fragment that is no step's reactant has seldom had such a start.", "Of 161 random states and tops on covered faces, a search twice as long from another seed found one lower by over 0.1 eV for 29 (18%), by 1.12 eV at most, and only a higher one for 25. It found one for 1 of the 2 that had none.", "In 14 random cases with no spin in the narrower cells, VASP's r²SCAN+rVV10 gave the saddles' heights over their two ends within 0.008 eV of this program's on average (1.0% of their mean size), and 0.04 eV at worst."], "search": "The learned potential PET-MAD relaxed 64 starts, and then 32 changes to the lowest. Some were set aside, as two spectators came within bonding distance (11 starts); one of the slab's atoms left its site (4 starts). Another learned potential relaxed the lowest again. DFT relaxed 6 of the proposed structures. The given state is from one that was taken from the path of a step.", "reaction": "Al(solid) + 4 CH4(g) + 2 NH3(g) → Al(N(CH3)2)2* + 5 H2(g)", "its_energy_eV": {"covered": {"rev-vdW-DF2": 0.57, "r²SCAN+rVV10": 0.66, "optB88-vdW": 0.09, "RPBE": 2.82, "range": "2.73 eV, 264% of their mean size (0.57 eV without RPBE)", "signs": "agree"}, "clean": {"rev-vdW-DF2": 1.49, "r²SCAN+rVV10": 1.98, "optB88-vdW": 1.13, "RPBE": 3.54}}, "rise_from_the_clean_face_eV": {"rev-vdW-DF2": -0.92, "r²SCAN+rVV10": -1.31, "optB88-vdW": -1.03, "RPBE": -0.73, "range": "0.58 eV, 58% of their mean size (0.39 eV without RPBE)", "signs": "agree"}, "in_rev-vdW-DF2": {"bonded": "Al to 2 Al; N to 1 Al; Al to a spectator's O (×2)", "bonded_on_the_clean_face": "Al to 4 Al; N to 1 Al (×2)", "bonds_to_the_slab_Å": {"Al1–Al(s)": [2.81, 3.02], "N6–Al(s)": [1.94]}, "own_bonds_Å": {"Al1–N6": 2.0, "C2–N6": 1.49, "N6–C7": 1.48, "Al1–N15": 1.79, "C11–N15": 1.45, "N15–C16": 1.45}, "bader_charge_e": 0.87, "bader_charges_e": {"Al1": 2.47, "C2": 0.29, "N6": -1.46, "C7": 0.3, "C11": 0.36, "N15": -1.4, "C16": 0.37}, "work_function_eV": {"the_layer_alone": 4.53, "with_it": 4.12}, "to_the_nearest_spectators_Å": ["Al1–O(l) 1.79", "Al1–O(l) 1.82", "H8–O(l) 2.56"], "structure_Å": "Al1 0.00 0.00 1.14; C2 1.54 1.93 2.59; H3 0.85 2.66 2.13; H4 2.49 2.44 2.81; H5 1.09 1.59 3.54; N6 1.76 0.78 1.68; C7 2.71 -0.16 2.32; H8 2.94 -1.00 1.65; H9 2.29 -0.55 3.26; H10 3.66 0.35 2.57; C11 -1.84 -1.06 3.02; H12 -1.90 -0.99 4.13; H13 -2.88 -1.22 2.65; H14 -1.27 -1.97 2.79; N15 -1.22 0.12 2.45; C16 -1.95 1.32 2.79; H17 -3.01 1.28 2.44; H18 -1.98 1.48 3.89; H19 -1.50 2.21 2.33; Al(s) 1.37 -1.59 -1.03; Al(s) 2.09 1.37 -0.13; O(l) 0.24 -1.62 0.40; O(l) 0.15 1.15 -0.26; O(l) 4.82 -1.37 -0.03"}, "notes_on_the_results": {"doubts": ["Al(N(CH3)2)2*, with the layer, moves an atom of the slab by about 2.09 Å, so it doesn't simply lie on the face as that was cut."]}, "run_times": ["a search for a fragment's layers with the learned potential PET-MAD (120 atoms): 2,505 s on 16 vCPUs (AMD EPYC).", "anneals by molecular dynamics, and relaxations with a learned potential, and not DFT (108 atoms): 103 s on one shared H100.", "relaxations with a learned potential, and not DFT, 2 runs (108 to 127 atoms): 1 to 3 s each on one shared H100.", "rev-vdW-DF2 relaxation of a slab in our DFT code, 11 runs (108 to 127 atoms): 78 to 956 s each on 16 vCPUs (AMD EPYC, Intel Xeon).", "rev-vdW-DF2 single point on a slab in our DFT code, with a search for lower electronic states, 6 runs (108 to 127 atoms): 48 to 1,138 s each on 16 vCPUs (AMD EPYC, Intel Xeon).", "a search for a fragment's poses with the learned potential PET-MAD (107 atoms): 696 s on 16 vCPUs (AMD EPYC).", "a search for a fragment's poses among spectators with the learned potential PET-MAD (127 atoms): 1,673 s on 16 vCPUs (Intel Xeon).", "r²SCAN+rVV10 single point on a slab in our DFT code, with a search for lower electronic states, 3 runs (108 to 127 atoms): 161 to 229 s each on 16 vCPUs (AMD EPYC, Intel Xeon).", "optB88-vdW single point on a slab in our DFT code, with a search for lower electronic states, 3 runs (108 to 127 atoms): 49 to 72 s each on 16 vCPUs (AMD EPYC).", "RPBE single point on a slab in our DFT code, with a search for lower electronic states, 3 runs (108 to 127 atoms): 66 to 218 s each on 16 vCPUs (AMD EPYC, Intel Xeon).", "rev-vdW-DF2 force constants of an adsorbate by finite differences in our DFT code, 4 runs (127 atoms): 830 to 1,803 s each on 16 vCPUs (AMD EPYC, Intel Xeon)."]}